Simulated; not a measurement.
{"formula": "YFeCoB2", "space_group": "I-4m2", "property": "magnetic ground state among collinear orders", "method": {"name": "r²SCAN", "program": "dft", "known_error": "On metals of V to Ni other than oxides and halides in our tests, it told rightly whether a magnet has a net moment or is an antiferromagnet in 82 of 96, made strong magnets' net moments 14% too large on average, and gave moments to 13 of 22 that have no magnetic order. Its competing phases and elements may have used any of our builds. Put on one zero, their energies agreed within 0.13 meV per atom in nine of ten, but about one magnetic run in fifty ended in another state."}, "notes": ["r²SCAN puts the magnetic metals Cr, Fe and Co too low in energy beside many of their compounds, so one that has been made can seem unstable, most of all where that element is among its competing phases."], "structure": {"cell": {"a": 3.597, "c": 9.277}, "sites": [["Y", "2a", 0, 0, 0], ["Fe", "2c", 0, 0.5, 0.25], ["Co", "2d", 0, 0.5, 0.75], ["B", "4e", 0, 0, 0.3363]], "relaxed_in": "r²SCAN", "starting_structure": "a calculated one from the Open Quantum Materials Database"}, "values": {"magnetic_order": "none", "kind_of_order_is_decided_in_this_method": true, "net_moment_μB_per_formula_unit": 0.0}, "ground_state": {"method": "r²SCAN", "program": "dft", "energy_above_hull_meV_per_atom": 49}, "notes_on_the_results": {"notes": ["No lower state came from starting with parallel or opposed spins."]}}